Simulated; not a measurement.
{"formula": "Sr3(PO4)2", "space_group": "R-3m", "property": "point defect", "of": {"defect": "Co on Sr's site", "site": ["Sr", "3a", 0, 0, 0]}, "method": {"name": "r²SCAN supercell at one k-point, searched from several starting structures in PBEsol, corrected for its size, and set against HSE06's band edges", "program": "VASP 6.6.1, with our DFT code for the band edges and the permittivity, and pydefect 0.10.1 for the correction", "known_error": "Twenty-nine levels of Ti to Cu, nearly all in tetrahedral semiconductors, were 0.2 eV from measured ones on average, but both in gaps of over 3.5 eV were 0.8 too high; formation energies were 0.5 eV off for Schottky and Frenkel pairs, nearly all in halides, and a like calculation of neutral oxygen vacancies was 0.8 eV off."}, "notes": ["Only the nearest neighbours are listed, so longer bonds may be left out.", "The remaining notes are on the crystal's structure and ground state.", "The gap in r²SCAN is typically 20 to 30% too narrow, by our tests."], "caution": "Some of these results are doubtful; see the notes after them.", "structure": {"cell": {"a": 5.391, "c": 19.821}, "sites": [["Sr", "3a", 0, 0, 0], ["Sr", "6c", 0, 0, 0.2066], ["P", "6c", 0, 0, 0.4067], ["O", "6c", 0, 0, 0.3294], ["O", "18h", 0.156, 0.844, 0.5668]], "relaxed_in": "r²SCAN", "starting_structure": "a measured one from the Crystallography Open Database"}, "values": {"stable_charges": null, "transition_levels": null, "formation_energy_with_fermi_level_at_valence_band_top_eV": null, "formation_energy_with_fermi_level_in_mid_gap_eV": null}, "ground_state": {"method": "r²SCAN", "program": "our DFT code", "energy_above_hull_meV_per_atom": 0, "magnetic_order": "none"}, "notes_on_the_results": {"notes": ["Charges from +3 to −3 were calculated, in a supercell of 78 atoms whose images lie 10.6 Å apart. There, at one mean-value k-point, away from Γ, VASP relaxed 45 defect structures with PBEsol, and then, with r²SCAN, the best at each charge that the defect held. A relaxation stops, often at its first step in the second functional, once it is predicted to gain under 4 meV more in the first or 8 meV in the second, and that gain is counted. One that runs out of steps may have up to 50 meV left. The size correction (after Kumagai and Oba) uses a static permittivity of 8.3 to 19.8 by axis. Of two sites it is on the one that is lowest at a charge of +1, by 0.11 eV in PBEsol. Its other charges were started only there, and on another site its levels may differ.", "The band edges are HSE06's, by our DFT code, 7.4 eV apart. Aligned by the mean electrostatic potential, HSE06's valence-band top lies 0.83 eV below r²SCAN's, and its conduction-band bottom 0.17 eV above r²SCAN's, whose gap is 6.44 eV with the supercell's settings. Unless it is said below, a deep level stays put while those edges move, so its depth changes by that edge's shift.", "The defect's levels aren't settled, since at a charge of −3 a run didn't finish or didn't settle.", "The study goes on without counting those runs of the defect, so none of the numbers below is settled. As the Fermi level rises through the gap, the defect's charge goes from +1 to 0, then −1, then −3. (+1/0) lies 1.26 eV above the valence-band top and 6.18 eV below the conduction-band bottom. (0/−1) lies 4.27 eV above the valence-band top and 3.17 eV below the conduction-band bottom. (−1/−3) lies 6.54 eV above the valence-band top and 0.90 eV below the conduction-band bottom. It takes more than one electron at once (negative U), and there the charge −2 lies 0.58 eV higher.", "At a charge of +1, with four unpaired electrons and 77% of the atoms' spin on one Co, it has 6 O at 1.91 to 3.23 Å, where Sr had 12 O at 2.58 to 3.11 Å (of which 6 O are now 3.13 to 4.33 Å away), and lies 1.1 Å off the site. At a charge of 0, with three unpaired electrons and 92% of the atoms' spin on one Co, it has 6 O at 2.08 to 3.24 Å, where Sr had 12 O at 2.58 to 3.11 Å (of which 6 O are now 3.09 to 4.25 Å away), and lies 1.1 Å off the site. At a charge of −1, with two unpaired electrons and 98% of the atoms' spin on one Co, it has 6 O at 2.39 to 2.52 Å, where Sr had 12 O at 2.58 to 3.11 Å (of which 6 O are now 3.32 to 3.38 Å away). At a charge of −3, with two unpaired electrons and 93% of the atoms' spin on one Co, it has 5 O at 1.95 to 3.15 Å and 1 P at 2.15 Å, where Sr had 12 O at 2.58 to 3.11 Å (of which 7 O are now 2.90 to 4.42 Å away), and lies 1.2 Å off the site, and one O atom has moved 1.2 Å away from the defect's site.", "Formation energy, not settled: 1.62 eV with the Fermi level in mid-gap (0.36 eV at the valence-band top and −3.35 eV at the conduction-band bottom), under the conditions of growth that favour the defect most, with chemical potentials, counted from the elements at 0 K, of 0.00 eV for Co and −5.43 eV for Sr, in equilibrium with solid SrCo₂(PO₄)₂ from the Materials Project. Where the energy is below zero, the defect would form until it had moved the Fermi level.", "At a charge of −1 the defect can capture a hole from the valence-band top, which frees 4.27 eV. Its luminescence isn't settled, since its levels aren't, so these numbers are only for information. The atoms then move, by 9.2 amu^½ Å in mass-weighted distance, and give 1.00 eV to phonons, so the emission peaks at 3.27 eV. Of that relaxation, 0.55 eV is the correction for the cell's size, mostly for the ions' polarisation beyond it. The motion and its forces are only those within the cell. By the forces that set off that motion, the phonons' mean energy is 74 meV, and so the Huang–Rhys factor is 14. That makes the band 0.64 eV wide at half its height in the cold, and 0.68 eV at 300 K. The two states' parabolas cross 2.7 eV up, which is the classical barrier to capture without light. Any error in HSE06's gap passes into these energies.", "At a charge of −3 at least one starting structure didn't settle, or rearranged the whole cell, and is left out. Where Co has a partly filled d or f shell, its levels are less sure, since r²SCAN misplaces such a shell."]}, "run_times": {"this_property": ["Our DFT code, r²SCAN single point (13 atoms, 108 k-points): 6 s on 4 vCPUs (AMD EPYC).", "Our DFT code, HSE06 single point with band energies (13 atoms, 36 k-points, bands at 3 k-points): 30 s on 16 vCPUs (AMD EPYC).", "Our DFT code, r²SCAN single point with band energies (13 atoms, 128 k-points, bands at 4 k-points): 10 s on 4 vCPUs (AMD EPYC).", "Our DFT code, r²SCAN DFPT Γ-point phonons, permittivity and Born charges with their ground state (13 atoms, 108 k-points, further k-points of its own for the field's response): 18 s on 16 vCPUs (AMD EPYC).", "pydefect, finite-size charge corrections, 47 runs: 2 to 3 s each on 4 vCPUs (AMD EPYC), summing to 2.0 min.", "Its runs, timed or not, include those on the perfect crystal, and any on an element, but not those behind its hull of competing phases."]}}